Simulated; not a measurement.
{"formula": "V3WMn4", "space_group": "Pmmm", "property": "relaxed structure and formation energy", "method": {"name": "r²SCAN", "program": "dft", "known_error": "On magnetic metals in our tests, it missed measured formation enthalpies by 0.08 eV per atom and volumes by 2% on average. Its competing phases and elements may have used any of our builds. Put on one zero, their energies agreed within 0.13 meV per atom in nine of ten, but about one magnetic run in fifty ended in another state."}, "notes": ["A learned potential took the relaxation's first steps, and DFT finished it. No distortion of lower symmetry was looked for, except any that an order of spins or orbitals brings, so the crystal may be unstable against one.", "The values with spin–orbit coupling rest on a further run, with no atom moved and the spins started along c. All the others leave it out.", "The hull is built from a list of measured and predicted phases of these elements, in the same method. Most of those were relaxed by a learned potential and then loosely by DFT, which in a few left the potential's cell as it was.", "In our tests the cohesive energies of 22 transition metals missed by 0.4 eV per atom on average, and a compound carries its elements' errors in proportion.", "The states at the Fermi level are averaged over about 0.1 eV.", "A label such as V1 counts that element's sites, in the structure's order.", "The formation energy is relative to bcc V, bcc W and antiferromagnetic δ-Mn (lower in r²SCAN than its usual form).", "Our list of phases has no other structure of this formula, so none was compared.", "The magnetic orders were compared without spin–orbit coupling, which is strong on W, and can change which is lowest.", "r²SCAN can give a metal moments that are too large, or that the real one lacks, and can choose the wrong order.", "r²SCAN's large moments on V made several metals' volumes over 5% too large in our tests."], "structure": {"cell": {"a": 2.966, "b": 4.255, "c": 8.542}, "sites": [["V", "1a", 0, 0, 0], ["V", "2r", 0, 0.5, 0.2491], ["W", "1c", 0, 0, 0.5], ["Mn", "1f", 0.5, 0.5, 0], ["Mn", "1h", 0.5, 0.5, 0.5], ["Mn", "2s", 0.5, 0, 0.2468]], "relaxed_in": "r²SCAN", "before_relaxation": {"source": "a calculated one from the Alexandria database", "space_group": "Pmmm", "cell": {"a": 2.915, "b": 4.123, "c": 8.206}, "sites": [["V", "1a", 0, 0, 0], ["V", "2r", 0, 0.5, 0.2437], ["W", "1c", 0, 0, 0.5], ["Mn", "1f", 0.5, 0.5, 0], ["Mn", "1h", 0.5, 0.5, 0.5], ["Mn", "2s", 0.5, 0, 0.2444]]}}, "values": {"formation_energy_eV_per_atom": -0.09, "energy_above_hull_meV_per_atom": 83, "cohesive_energy_eV_per_atom": 4.45, "band_gap_eV": 0.0, "states_at_fermi_level_per_eV_per_atom": 0.68, "unenhanced_sommerfeld_coefficient_mJ_per_K2_per_mol_of_atoms": 1.61, "density_g_per_cm3": 8.57, "volume_Å3_per_atom": 13.48, "magnetic_order": "ferrimagnetic", "kind_of_order_is_decided_in_this_method": true, "net_moment_μB_per_formula_unit": 1.96, "formation_energy_with_spin_orbit_eV_per_atom": -0.089, "band_gap_with_spin_orbit_eV": 0.0, "states_at_fermi_level_with_spin_orbit_per_eV_per_atom": 0.65, "dimensions_of_bonding": 3, "is_polar": false, "nearest_neighbours_Å": {"V–Mn": 2.58, "W–Mn": 2.59}, "neighbours": {"V1": "8 Mn (4 at 2.58 and 4 at 2.59 Å) and 6 V (2 at 2.97 and 4 at 3.01 Å)", "V2": "8 Mn (6 at 2.59 and 2 at 2.61 Å), 4 V (2 at 2.97 and 2 at 3.01 Å) and 2 W at 3.02 Å", "W": "8 Mn (4 at 2.59 and 4 at 2.62 Å), 2 W at 2.97 Å and 4 V at 3.02 Å", "Mn1": "8 V at 2.59 Å and 6 Mn (2 at 2.97 and 4 at 3.00 Å)", "Mn2": "4 W at 2.59 Å, 4 V at 2.61 Å and 6 Mn (2 at 2.97 and 4 at 3.03 Å)", "Mn3": "6 V (2 at 2.58 and 4 at 2.59 Å), 2 W at 2.62 Å and 6 Mn (2 at 2.97, 2 at 3.00 and 2 at 3.03 Å)"}, "lowest_mixture_of_other_formulas": [{"formula": "VMn2", "space_group": "I4/mmm", "share_of_atoms": 0.429, "formation_energy_eV_per_atom": -0.161, "structure_is_by_analogy": true}, {"formula": "VMn", "space_group": "Pm-3m", "share_of_atoms": 0.429, "formation_energy_eV_per_atom": -0.224, "structure_is_from": "the Materials Project"}, {"formula": "VW7", "space_group": "P4/mmm", "share_of_atoms": 0.143, "formation_energy_eV_per_atom": -0.056, "structure_is_from": "OQMD"}], "energy_above_that_mixture_meV_per_atom": 83}, "run_times": {"relaxation_and_ground_state": ["The learned potential PET-OMat, first guess at the structure, which DFT may not use (8 atoms): 7 s on 4 vCPUs (AMD EPYC).", "r²SCAN single point, 2 runs (8 atoms, spin-polarised): 91 s (96 k-points) and 2.5 min (252 k-points, light settings) on 4 vCPUs (Intel Xeon).", "r²SCAN single point, 5 runs (16 atoms, 144 k-points, spin-polarised, light settings): 6.0 to 12 min each on 16 vCPUs (Intel Xeon), summing to 42 min.", "r²SCAN relaxation, 4 runs: from 12 s (8 atoms, 324 k-points, 7 steps) to 60 s (16 atoms, 384 k-points, spin-polarised, 5 steps) on 16 vCPUs (Intel Xeon), summing to 2.1 min.", "r²SCAN single point, 48 runs (8 atoms, light settings): from 11 s (288 k-points) to 67 s (288 k-points, spin-polarised) on 4 vCPUs (Intel Xeon), summing to 31 min.", "r²SCAN single point, 13 runs (spin-polarised): from 16 s (16 atoms, 144 k-points, light settings) to 44 s (16 atoms, 384 k-points) on 16 vCPUs (Intel Xeon), summing to 6.1 min.", "r²SCAN relaxation, with its SCF unconverged (16 atoms, 162 k-points, spin-polarised): 3.9 min on 16 vCPUs (Intel Xeon).", "r²SCAN relaxation, 3 runs (16 atoms, 162 k-points, spin-polarised): from 3.5 min (8 steps) to 18 min (5 steps) on 16 vCPUs (Intel Xeon), summing to 26 min.", "r²SCAN single point with band energies (8 atoms, 768 k-points, bands at 366 k-points, spin-polarised): 25 s on 16 vCPUs (Intel Xeon).", "r²SCAN single point with density of states (8 atoms, 216 k-points, 1,728-point k-mesh for the density of states, spin-polarised): 17 s on 16 vCPUs (Intel Xeon).", "r²SCAN+SOC single point with density of states (8 atoms, 216 k-points, 1,728-point k-mesh for the density of states): 66 s on 16 vCPUs (Intel Xeon).", "Together these used 24 vCPU-hours."]}}